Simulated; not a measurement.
{"formula": "In3GaO6", "space_group": "Ia-3", "property": "point defect", "of": {"defect": "Mg on In's site"}, "method": {"name": "r²SCAN supercell at one k-point, searched from several starting structures in PBEsol, relaxed in VASP, given its energies by single points in our DFT code, corrected for its size, and set against HSE06's band edges", "program": "VASP 6.6.1 for the supercells' structures, with our DFT code for their energies, our DFT code for the band edges and the permittivity, and pydefect 0.10.1 for the correction", "known_error": "Twenty-four acceptors' levels were 0.26 eV from measured ones on average, and mostly too deep; formation energies were 0.5 eV off for Schottky and Frenkel pairs, nearly all in halides, and a like calculation of neutral oxygen vacancies was 0.8 eV off. All those tests but the oxygen vacancies' had VASP's energies for the supercells, and not our DFT code's. The cells weren't relaxed again in our DFT code, which would usually change the energies only slightly."}, "notes": ["Charges from +3 to −1 were calculated, in a supercell of 80 atoms whose images lie 9.9 Å apart. There, at one mean-value k-point, away from Γ, VASP relaxed twelve defect structures with PBEsol, and then, with r²SCAN, the best at each charge that the defect held. A relaxation stops, often at its first step in the second functional, once it is predicted to gain under 4 meV more in the first or 8 meV in the second, and that gain is counted. One that runs out of steps may have up to 50 meV left. The size correction (after Kumagai and Oba) uses a static permittivity of 11.2.", "O₂ is taken as no richer than at 1000 K and 1 bar, and all else is at 0 K.", "This Mg has no valence electron left to give once the defect's charge is −1, so at +1 the further holes are on the host's atoms, some of which may have formed a new bond. Only the nearest neighbours are listed, so longer bonds may be left out. HSE06 often makes so wide a gap too narrow, by a few tenths of an eV or, in the widest, by over 2 eV, so levels may lie further from one edge or both than is given, and one just inside the true gap may be missed. The edges' error also passes into the formation energies of charged states, and of those with a shallow or localised carrier.", "The remaining notes are on the crystal's structure and ground state.", "The gap of an oxide of Zn, Cd, In or tetravalent Sn in r²SCAN is often half the real one."], "caution": "Some of these results are doubtful; see the notes after them.", "values": {"host_band_gap_eV": 2.75, "stable_charges": [1, -1], "further_charges_may_be_stable": true, "transition_levels": [{"charges": "+1/-1", "above_valence_band_eV": null, "below_conduction_band_eV": null}], "formation_energy_with_fermi_level_at_valence_band_top_eV": {"+1": null, "-1": 3.16}, "formation_energy_with_fermi_level_in_mid_gap_eV": 1.78, "growth_for_these_energies": {"favours_the_defect": "most", "chemical_potentials_from_elements_at_0_K_eV": {"Mg": -5.19, "In": -2.98}, "in_equilibrium_with": ["the phases into which the crystal would decompose, in its place", "O₂ gas at 1000 K and 1 bar", "solid In₂O₃ from the Materials Project", "solid MgGa₂O₄ from OQMD"]}}, "structure": {"cell": {"a": 9.935}, "sites": [["In", "24d", 0.2864, 0, 0.25], ["Ga", "8a", 0, 0, 0], ["O", "48e", 0.0868, 0.1331, 0.6291]], "relaxed_in": "r²SCAN", "starting_structure": "an ordered model of a disordered alloy, made by putting other elements into a structure from the Materials Project or the Crystallography Open Database and relaxing it with the learned potential PET-OMat"}, "ground_state": {"method": "r²SCAN", "program": "our DFT code", "energy_above_hull_meV_per_atom": 39, "magnetic_order": "none"}, "notes_on_the_results": {"notes": ["Aligned by the mean electrostatic potential, HSE06's valence-band top lies 0.74 eV below r²SCAN's, and its conduction-band bottom 0.23 eV above r²SCAN's, whose gap is 1.78 eV with the supercell's settings. Unless it is said below, a deep level stays put while those edges move, so its depth changes by that edge's shift.", "The formation energies and levels are from single points in our DFT code with r²SCAN, at the same k-point, on the structures that VASP relaxed: the perfect cell's and the defect's at charges of +1, 0 and −1, and also as the trapped hole distorts it. The elements' energies are our DFT code's too, as the chemical potentials are. The structures, the spins, the orbitals that decide which states count and the relaxation that follows a capture are VASP's. So are r²SCAN's own gap and band edges above.", "At a charge of −1, it has 6 O at 2.08 to 2.19 Å, where In had 6 O at 2.13 to 2.22 Å. At a charge of +1, it has 6 O at 2.01 to 2.12 Å, where In had 6 O at 2.13 to 2.22 Å, and lies 0.3 Å off the site, and 2 O atoms have moved 0.7 Å off their sites.", "These energies put the crystal 39 meV per atom above its competing phases of other formulas, so it is taken as level with them, which narrows the chemical potentials' range or fixes them.", "The following capture's numbers are only for information, and aren't settled, since one of its two states is never stable. At a charge of 0 the defect can capture an electron from the conduction-band bottom, which frees 1.79 eV. The atoms then move, by 1.8 amu^½ Å in mass-weighted distance, and give 0.88 eV to phonons, so the emission peaks at 0.91 eV. Of that relaxation, 0.29 eV is the correction for the cell's size, mostly for the ions' polarisation beyond it. The motion and its forces are only those within the cell. By the forces that set off that motion, the phonons' mean energy is 53 meV, and so the Huang–Rhys factor is 17. That makes the band 0.51 eV wide at half its height in the cold, and 0.58 eV at 300 K. The two states' parabolas cross 0.23 eV up, which is the classical barrier to capture without light. Any error in HSE06's gap passes into these energies. This capture is at the level (0/−1), 0.96 eV above the valence-band top and 1.79 eV below the conduction-band bottom. That isn't among the levels above, since the state at a charge of 0 misses being stable by 0.05 eV where it comes nearest. In that state the hole traps itself. It is shared by two O, which close from 2.80 to 2.55 Å and hold 39% and 32% of its orbital.", "With the Fermi level at the valence-band top, the formation energy is 2.20 eV at a charge of 0. By these runs that charge is never stable.", "With two or more holes, this defect may have a lower structure than the search found, since two O atoms can then bond, and not every pair was tried. So the values that this is likeliest to change aren't given, and the others are for the structures that were found.", "The remaining notes are on the crystal's structure and ground state.", "Another structure of this formula, one from Alexandria in space group R-3, lies 19 meV per atom below the crystal."]}, "run_times": {"this_property": ["Our DFT code, r²SCAN single point, 6 runs: from 15 s (40 atoms, 3×3×3 k-mesh) to 98 s (80 atoms, 1 k-point, spin-polarised) on 4 vCPUs (Intel Xeon), summing to 5.0 min.", "Our DFT code, HSE06 single point with band energies (40 atoms, 3×3×3 k-mesh, bands at 2 k-points): 2.5 min on 16 vCPUs (AMD EPYC).", "Our DFT code, r²SCAN single point with band energies, 2 runs (40 atoms, 32 k-points): 28 s (bands at 4 k-points) and 50 s (bands at 12 k-points) on 4 vCPUs.", "Our DFT code, r²SCAN DFPT Γ-point phonons, permittivity and Born charges with their ground state (40 atoms, 32 k-points, 32-point k-mesh for the density and further k-points of its own for the field's response): 2.5 min on 16 vCPUs (AMD EPYC).", "pydefect, finite-size charge corrections, 21 runs: 2 to 4 s each on 4 vCPUs (AMD EPYC), summing to 54 s.", "Its runs, timed or not, include those on the perfect crystal, and any on an element, but not those behind its hull of competing phases."]}}